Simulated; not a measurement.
{"material": "amorphous Ge₂₇Si₂₂Sb₁₂Se₃₉", "nominal_atomic_percent": {"Ge": 27.0, "Sb": 12.0, "Se": 39.0, "Si": 22.0}, "how_its_cells_were_made": "A learned potential (a NEP) cooled 6 melts of about 100 atoms (starting temperature 1200 K) at 0.7 K/ps, under 0.3 GPa, and another, PET-MAD, annealed them. VASP, in r²SCAN+rVV10 without spin, then relaxed each glass's atoms and volume at 0 K. The melts were cooled under a load, which was chosen to bring six trial glasses near their measured densities. So fast a quench leaves more disorder than a real glass has, and the composition may really crystallise or unmix.", "cell": "Number 2 of 6. One cell's values scatter about the glass's.", "atoms_in_the_cell": {"Ge": 27, "Sb": 12, "Se": 39, "Si": 22}, "structure": {"method": "A learned potential's quench, last relaxed in r²SCAN+rVV10 by our DFT code.", "cubic_cell_side_angstrom": 13.886, "positions_angstrom": {"Ge": [[10.33, 1.53, 4.08], [0.11, 4.25, 11.33], [8.66, 1.91, 12.29], [9.84, 3.26, 5.82], [13.64, 3.98, 7.22], [11.31, 3.37, 7.79], [13.19, 10.6, 1.99], [10.43, 4.94, 9.47], [11.16, 2.69, 1.98], [1.71, 4.91, 13.2], [11.42, 10.78, 0.25], [1.1, 8.95, 1.36], [2.82, 1.15, 0.75], [2.9, 9.22, 12.05], [2.33, 13.57, 10.73], [10.23, 3.72, 11.6], [2.56, 12.85, 1.94], [1.1, 2.96, 0.81], [5.86, 10.6, 5.61], [11.27, 13.12, 13.45], [8.79, 6.86, 9.48], [13.19, 7.98, 9.08], [3.17, 10.96, 0.23], [8.39, 6.69, 6.94], [3.18, 2.09, 5.72], [3.1, 8.45, 2.77], [7.31, 8.93, 6.76]], "Sb": [[0.71, 0.76, 8.94], [13.22, 6.56, 6.59], [12.17, 6.22, 11.12], [0.82, 7.51, 13.02], [12.84, 1.48, 0.23], [10.01, 5.77, 4.93], [4.17, 0.84, 12.32], [13.54, 13.08, 5.46], [0.01, 13.05, 2.59], [0.51, 2.11, 5.34], [10.91, 12.79, 4.37], [1.51, 3.51, 9.19]], "Se": [[6.44, 11.2, 11.93], [12.35, 9.45, 12.36], [6.06, 13.18, 1.22], [6.44, 12.57, 7.02], [3.29, 7.04, 9.48], [12.53, 4.47, 2.92], [2.89, 12.48, 5.83], [7.18, 0.88, 10.63], [2.77, 8.75, 5.11], [3.87, 4.25, 12.19], [0.41, 10.3, 9.28], [10.86, 1.15, 8.49], [3.58, 6.14, 2.32], [7.61, 11.08, 3.9], [13.41, 10.07, 5.97], [9.6, 11.79, 10.23], [7.43, 3.09, 0.12], [4.92, 9.77, 1.72], [8.48, 6.92, 12.75], [0.96, 12.32, 12.34], [9.18, 10.2, 0.85], [6.37, 9.2, 9.02], [7.7, 2.52, 6.64], [4.89, 7.85, 12.77], [10.41, 9.1, 4.46], [4.31, 2.51, 2.09], [13.72, 7.46, 3.17], [10.85, 8.81, 8.45], [5.89, 6.74, 6.43], [8.89, 13.5, 13.52], [8.15, 1.07, 3.21], [3.48, 4.46, 5.86], [4.13, 1.51, 7.86], [11.2, 7.07, 1.05], [3.7, 12.01, 9.45], [10.13, 11.98, 6.78], [7.6, 7.4, 2.44], [6.36, 5.48, 9.92], [6.4, 4.46, 3.69]], "Si": [[6.84, 2.35, 4.53], [4.32, 13.12, 7.55], [1.26, 7.01, 5.0], [12.33, 2.61, 11.82], [2.31, 5.19, 4.02], [9.29, 4.08, 1.08], [12.6, 9.37, 3.91], [10.23, 5.49, 13.3], [4.71, 1.35, 4.01], [5.44, 7.19, 8.65], [12.33, 0.87, 10.21], [13.25, 11.14, 11.08], [4.05, 12.97, 3.87], [11.54, 12.73, 11.09], [4.96, 12.4, 13.23], [0.76, 3.57, 3.15], [7.99, 12.82, 11.49], [4.54, 6.2, 11.28], [11.12, 9.97, 6.51], [9.14, 7.94, 0.81], [5.72, 11.64, 2.91], [8.39, 5.29, 2.94]]}}, "density": {"method": "The volume that VASP's r²SCAN+rVV10 gave after the learned potential's quench.", "known_error": "It was about 4% under the measured density in 32 chalcogenide glasses and films.", "g_per_cm3": 4.42}, "thermal_conductivity": {"method": "Calculated by the harmonic theory of Allen and Feldman, in r²SCAN+rVV10 without spin, by our plane-wave PAW DFT code. That relaxed the cell's atoms again at its volume, to 0.003 eV/Å, and found its force constants by perturbation theory, at 300 eV and Γ. They were interpolated to 4×4×4 wavevectors. The long-ranged forces of the Born charges are left out in this cell, and the levels there are smeared by 0.05 eV. A mode's diffusivity sums its couplings to the others by the heat flux, and we gave that sum's delta function a Gaussian's standard deviation of 0.48 meV, which is four spacings of the lower half of the modes. The modes have Bose–Einstein statistics, and the structure is frozen at every temperature. Anharmonicity, the long free paths of sound waves, any electrons' heat and a film's interfaces are left out.", "known_error": "It usually reads low, and it failed its check on changes. For about 35 chalcogenide glasses and films at room temperature, it gave a median of about 0.75 of the measured value, and 0.6 to 1.15 for eight in ten. Most bulk selenides read about 0.7, as did Ge₂Sb₂Te₅, the best-measured film, while one laboratory's films and two Te-rich glasses mostly read high. It followed the changes among bulk Ge–Ga–Se glasses, but among like tellurides it did worse than assuming none. Other temperatures are unchecked, and many such glasses soften or crystallise below 600 K.", "at_300_k_w_per_m_k": 0.188, "along_x_y_and_z_at_300_k_w_per_m_k": [0.174, 0.202, 0.189], "by_temperature_w_per_m_k": {"100 K": 0.167, "150 K": 0.179, "200 K": 0.184, "250 K": 0.187, "300 K": 0.188, "400 K": 0.19, "500 K": 0.191, "600 K": 0.191}, "notes_on_the_results": {"cautions": ["Its response to a field was very uneven, or off by over 10% by the program's estimate, so it was run again without the field."]}}, "run_times": ["r²SCAN+rVV10 relaxation, perturbation theory with a field and Allen–Feldman sums in our DFT code (100 atoms): 850 s on 16 vCPUs (AMD EPYC).", "r²SCAN+rVV10 relaxation, perturbation theory and Allen–Feldman sums in our DFT code (100 atoms): 430 s on 16 vCPUs (AMD EPYC)."]}